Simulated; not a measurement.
{"formula": "Y2BiRuO8", "space_group": "Cmmm", "property": "refractive index and optical absorption", "method": {"name": "r²SCAN by independent particles, moved to HSE06's gap, without excitons, local fields, phonons or spin–orbit coupling", "program": "dft", "known_error": "We have no test on magnets, and in our tests on 54 other crystals with direct gaps over 1.2 eV, it missed the refractive index measured below the gap by 3% on average."}, "notes": ["Spin–orbit coupling, which is left out, may change the gap and this spectrum.", "The onsets share the error of HSE06's gap. In our one test on a magnet of a 4d or 5d metal HSE06's gap was about 2 eV wider than the measured one, and in 44 magnetic insulators of 3d metals it missed by 0.7 eV on average.", "The remaining notes are on the crystal's structure and ground state.", "The magnetic orders were compared without spin–orbit coupling, which is strong on Ru, and can change which is lowest.", "r²SCAN can choose the wrong magnetic order, or give one to a crystal that really has none."], "caution": "Some of these results are doubtful; see the notes after them.", "structure": {"cell": {"a": 6.935, "b": 7.102, "c": 6.648}, "sites": [["Y", "4k", 0, 0, 0.2534], ["Bi", "2b", 0.5, 0, 0], ["Ru", "2c", 0.5, 0, 0.5], ["O", "4g", 0.1983, 0, 0], ["O", "4h", 0.2318, 0, 0.5], ["O", "8n", 0, 0.3193, 0.2714]], "relaxed_in": "r²SCAN", "starting_structure": "a calculated one from the Alexandria database"}, "values": {"refractive_index_at_long_wavelengths": 2.53, "electronic_permittivity": 6.39, "refractive_index_at_589_nm": 2.84, "refractive_index_at_589_nm_by_polarisation": {"along a": 2.76, "along b": 2.29, "along c": 3.36}, "birefringence_at_long_wavelengths": 0.697, "birefringence_at_589_nm": 1.069, "abbe_number": null, "onset_of_direct_absorption_at_1_per_μm_eV": 1.69, "onset_above_band_gap_eV": 0.05, "onset_of_direct_absorption_at_10_per_μm_eV": 2.72, "direct_absorption_at_589_nm_per_μm": 1.6, "efficiency_of_an_ideal_solar_cell_0.5_μm_thick_by_direct_absorption_percent": 21.0}, "ground_state": {"method": "r²SCAN", "program": "dft", "energy_above_hull_meV_per_atom": 96, "magnetic_order": "antiferromagnetic"}, "notes_on_the_results": {"notes": ["Every transition is moved up by 1.39 eV, which makes the least direct gap 1.69 eV, as in HSE06. The band gap in HSE06 is 1.64 eV, and without phonons nothing is absorbed between the two.", "The transition across r²SCAN's least direct gap is forbidden or nearly so: its Kane energy 2|p|²/m is under 0.01 eV. The first transition at that point whose mean Kane energy is 1 eV or more lies 1.29 eV higher.", "The polarisations' onsets lie close together: their spread, from where one reaches 1 per μm to where all do, is 0.01 eV.", "Up to 9 eV, the mean ε₂, smoothed by 0.1 eV, has peaks of 11 at 3.3 eV and 4.2 at 7.6 eV.", "Light of 589 nm lies above the direct gap, so the index there is the real part of a complex one, which we haven't tested and which can change fast with the wavelength. The mean index rises by 0.5885 from 656 to 486 nm, for an Abbe number of 3.1, which doesn't count, since the crystal absorbs at or near those wavelengths.", "Sunlight (AM1.5G) offers 24.3 mA/cm² above the band gap of 1.64 eV, of which a film 500 nm thick on a mirror, with no reflection at its front, absorbs 17.1 by direct transitions. With only the radiative loss of a perfect absorber with that gap, a film's efficiency would be 21.0%. That is as uncertain as the absorption near the edge.", "The shift exceeds the gap that it corrects, so the strength of the absorption near the edge is uncertain. Where that absorption is strong, the index is uncertain too, even at long wavelengths. In a magnet one shift for all transitions is crude, and those within an ion's own shell, which colour many such crystals, are missing. With Bi, spin–orbit coupling could lower the edge by anything from almost nothing to about 1.2 eV, and no value from this spectrum is corrected for that. If p, d or f levels of Bi form a band edge, spin–orbit coupling mixes them, which can brighten a weak or forbidden transition, though not one that parity forbids.", "HSE06 can hold up moments and open a false gap in a compound of a 4d or 5d metal that is really a metal, as many ruthenates and molybdates are.", "The remaining notes are on the crystal's structure and ground state.", "Without a U, the gap in r²SCAN of a compound with moments on an open d shell can be several times too narrow."]}, "run_times": {"this_property": ["HSE06 single point with band energies (24 atoms, 3×3×3 k-mesh, bands at 9 k-points, spin-polarised): 83 s on 16 vCPUs (AMD EPYC).", "r²SCAN single point with independent-particle optics, 2 runs (24 atoms, 245 k-points, spin-polarised): 41 s (1 k-point for the optics, 58 empty bands) and 15 min (101 empty bands, k·p interpolation between the k-points) on 16 vCPUs (AMD EPYC).", "Together these used 4.7 vCPU-hours."]}}